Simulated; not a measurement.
{"material": "amorphous Zr₈₁Hf₁₉ oxide", "family": "amorphous high-κ oxides", "design": {"base": "Zr", "second": "Hf", "second_percent": 19, "third": null, "third_percent": 0, "fourth": null, "fourth_percent": 0, "nitrogen": 0}, "nominal_atomic_percent": {"Hf": 6.33, "O": 66.67, "Zr": 27.0}, "method": "One cell of this glass, which learned potentials quenched from the melt and DFT then relaxed. One cell's values scatter about the glass's. Springs kept the hot anions from pairing. So fast a quench leaves more disorder than a real glass has, and the composition may really crystallise or unmix. VASP then calculated the cells in r²SCAN+rVV10 at one k-point, without spin. A cell counts as relaxed if no force is over 0.15 eV/Å. A learned potential proposes how the ions follow a strain or a field, and directions in which it slides are pinned. That can leave one cell's modulus a fifth too high. The moduli are Voigt's averages, an upper bound. Neighbours are counted within 1.32 times the cation's usual distance to its three nearest anions, and their means are over the cations. The mean bond length averages each kind of bond's median. The formation energy is from the elements' crystals and molecules, whose runs had their own cutoff and k-meshes, with no correction. The electrons' responses are plain r²SCAN's. The spectrum is of independent electrons on a finer mesh, with the empty bands raised by HSE06's shift. Tauc's line is fitted where α is 30,000 to 200,000 per cm, and no gap is given where it ends well below the cells' lowest transitions. The index is at 633 nm, from ε∞ in a finite field, with that spectrum's dispersion.", "check_against_measurements": {"summary": "Against measurements on dense films and bulk glasses of oxides and oxynitrides, this method's mean error, and its root-mean-square error in a change, were: density 1% low and 5% (45 cases); Young's modulus 18% low and 21% (29 cases); index 1% high and 3% (34 cases); dielectric constant κ 3% low and 37% (76 cases); Tauc gap 13% low and 23% (31 cases, and 1 with no value). Over amorphous materials of all sorts, they were 1% high and 2% for 50 bond lengths, and 1% high and 13% for 53 coordination numbers. No formation energy or thermal conductivity was compared.", "properties": {"density": {"bar": "met", "least_change_taken_as_resolved": "12%"}, "Young's modulus": {"bar": "missed, with an error in a change of 21% (23% among films), against a bar of 11% and 64% for predicting no change", "least_change_taken_as_resolved": "26%"}, "refractive index": {"bar": "missed, with an error in a change of 4.1% among films, against a bar of 3.5% and 19% for predicting no change", "least_change_taken_as_resolved": "7%"}, "dielectric constant κ": {"bar": "missed, with an error in a change of 37% (45% among films), against a bar of 15% and 90% for predicting no change", "least_change_taken_as_resolved": "57%"}, "Tauc gap": {"bar": "missed, with an error in a change of 23%, against a bar of 9% and 39% for predicting no change", "least_change_taken_as_resolved": "26%"}, "mean bond length": {"bar": "missed, with an error in a change of 2.7% among films, against a bar of 2% and 22% for predicting no change", "least_change_taken_as_resolved": "4%"}, "mean coordination number": {"bar": "missed, with an error in a change of 13% (15% among films), against a bar of 10% and 69% for predicting no change", "least_change_taken_as_resolved": "17%"}}}, "known_limit": "In the comparison with measurements, five of nine films with much La or Zr had a calculated κ of 1.6 to 1.8 times the measured one, though two of LaLuO₃ had a third too little. So a rise in κ that comes from adding either may not be real.", "atoms_in_the_cell": {"Hf": 6, "O": 66, "Zr": 27}, "density_g_per_cm3": 6.372, "youngs_modulus_gpa": 153.082, "mean_coordination": 6.636, "mean_bond_length_angstrom": 2.134, "formation_energy_ev_per_atom": -3.705, "static_dielectric_constant": 25.179, "refractive_index": 2.197, "tauc_gap_ev": 5.251, "bulk_modulus_gpa": 120.148, "shear_modulus_gpa": 59.442, "electronic_dielectric_constant": 4.665, "hse06_gap_between_levels_at_gamma_ev": 5.236, "failures": [], "structure_from_the_learned_potential": {"cubic_cell_side_angstrom": 10.645, "positions_angstrom": {"Hf": [[10.644, 4.118, 7.062], [3.49, 2.113, 10.547], [3.758, 4.892, 8.176], [1.311, 2.691, 4.395], [9.6, 1.42, 2.248], [8.961, 4.18, 3.706]], "O": [[9.673, 5.888, 7.488], [0.03, 3.211, 2.682], [7.308, 5.293, 3.775], [0.36, 0.994, 3.842], [7.637, 2.918, 4.839], [1.706, 7.686, 6.076], [4.898, 8.282, 9.145], [4.246, 6.628, 1.494], [7.267, 7.662, 6.966], [1.617, 2.633, 6.449], [6.9, 2.135, 10.211], [5.242, 1.404, 1.319], [0.031, 2.763, 8.486], [3.477, 9.728, 3.25], [2.879, 2.851, 3.15], [8.407, 3.632, 7.692], [5.354, 3.197, 3.183], [2.867, 8.85, 0.53], [8.974, 4.462, 10.217], [10.552, 10.406, 1.504], [9.842, 8.65, 6.715], [6.86, 5.382, 6.185], [0.745, 7.796, 1.554], [8.629, 8.288, 1.223], [3.597, 9.699, 7.17], [9.272, 0.507, 8.84], [8.131, 2.916, 2.271], [3.921, 4.066, 6.181], [10.18, 3.484, 5.241], [3.127, 0.983, 4.998], [8.827, 0.397, 6.294], [8.869, 8.537, 4.154], [1.832, 3.137, 10.56], [4.595, 5.599, 4.111], [8.026, 0.2, 1.184], [1.993, 7.817, 8.946], [9.942, 2.144, 0.364], [1.738, 4.904, 4.322], [3.548, 5.833, 9.884], [8.546, 0.342, 3.727], [0.885, 10.176, 9.532], [6.561, 5.238, 0.976], [9.785, 8.103, 9.385], [5.747, 5.113, 8.808], [9.725, 6.038, 4.528], [1.012, 10.465, 6.306], [4.026, 2.965, 8.655], [9.781, 5.546, 1.977], [2.524, 1.03, 8.451], [2.652, 7.089, 3.495], [1.693, 5.346, 7.338], [6.499, 7.878, 3.753], [7.49, 6.762, 9.668], [0.998, 9.059, 3.914], [1.765, 5.311, 1.676], [4.299, 3.744, 0.852], [4.452, 0.319, 9.806], [4.274, 6.505, 7.058], [5.968, 0.203, 3.776], [5.808, 9.106, 1.519], [2.718, 0.83, 1.467], [6.441, 10.098, 6.71], [0.429, 5.907, 10.16], [7.476, 9.636, 9.516], [5.487, 2.106, 5.997], [4.237, 8.162, 5.19]], "Zr": [[3.003, 6.17, 5.448], [9.521, 9.796, 10.475], [5.533, 6.441, 10.401], [6.171, 10.569, 0.089], [5.86, 4.028, 5.015], [2.616, 9.507, 5.272], [5.188, 8.358, 7.145], [0.65, 6.536, 3.178], [2.972, 9.661, 9.194], [7.588, 9.37, 2.7], [4.596, 7.928, 3.05], [0.472, 7.332, 7.724], [3.581, 2.005, 6.834], [3.562, 4.704, 2.544], [9.16, 6.58, 0.19], [8.691, 2.57, 9.407], [0.575, 0.861, 7.999], [8.193, 9.508, 7.6], [6.383, 3.281, 1.291], [1.733, 9.711, 1.991], [7.862, 6.866, 4.942], [4.188, 1.159, 3.055], [7.062, 0.993, 5.28], [0.255, 4.02, 0.651], [2.131, 6.91, 0.209], [10.081, 10.02, 4.939], [7.628, 5.489, 8.023]]}}, "structure_relaxed_by_dft": {"cubic_cell_side_angstrom": 10.615, "positions_angstrom": {"Hf": [[0.001, 4.087, 7.04], [3.493, 2.116, 10.519], [3.742, 4.867, 8.158], [1.327, 2.67, 4.379], [9.576, 1.414, 2.246], [8.949, 4.171, 3.696]], "O": [[9.632, 5.856, 7.44], [0.04, 3.194, 2.676], [7.299, 5.293, 3.784], [0.385, 0.967, 3.817], [7.621, 2.91, 4.824], [1.708, 7.666, 6.06], [4.881, 8.26, 9.117], [4.232, 6.606, 1.492], [7.232, 7.636, 6.954], [1.592, 2.603, 6.454], [6.86, 2.131, 10.176], [5.214, 1.42, 1.311], [0.037, 2.769, 8.499], [3.461, 9.706, 3.248], [2.868, 2.84, 3.103], [8.385, 3.583, 7.65], [5.345, 3.206, 3.175], [2.865, 8.821, 0.53], [8.91, 4.459, 10.157], [10.515, 10.377, 1.5], [9.796, 8.587, 6.65], [6.842, 5.352, 6.187], [0.711, 7.787, 1.529], [8.59, 8.27, 1.21], [3.609, 9.716, 7.14], [9.239, 0.509, 8.807], [8.112, 2.911, 2.267], [3.897, 4.036, 6.165], [10.157, 3.45, 5.22], [3.088, 1.01, 4.968], [8.828, 0.395, 6.285], [8.879, 8.479, 4.088], [1.839, 3.159, 10.526], [4.588, 5.594, 4.102], [8.0, 0.212, 1.19], [1.985, 7.801, 8.913], [9.906, 2.145, 0.364], [1.739, 4.88, 4.306], [3.526, 5.822, 9.855], [8.531, 0.328, 3.724], [0.869, 10.153, 9.525], [6.574, 5.254, 0.984], [9.74, 8.081, 9.321], [5.721, 5.095, 8.788], [9.723, 6.007, 4.537], [1.01, 10.419, 6.294], [4.031, 2.942, 8.631], [9.741, 5.527, 1.977], [2.505, 1.031, 8.456], [2.648, 7.077, 3.482], [1.682, 5.329, 7.323], [6.486, 7.87, 3.78], [7.457, 6.763, 9.633], [0.989, 8.999, 3.897], [1.751, 5.313, 1.676], [4.301, 3.759, 0.832], [4.438, 0.32, 9.782], [4.256, 6.479, 7.048], [5.953, 0.217, 3.768], [5.784, 9.069, 1.516], [2.703, 0.826, 1.445], [6.442, 10.065, 6.697], [0.41, 5.889, 10.116], [7.453, 9.608, 9.494], [5.479, 2.089, 5.997], [4.229, 8.14, 5.181]], "Zr": [[2.991, 6.14, 5.438], [9.49, 9.764, 10.443], [5.508, 6.443, 10.371], [6.157, 10.548, 0.089], [5.841, 4.023, 5.009], [2.61, 9.479, 5.263], [5.178, 8.331, 7.11], [0.643, 6.558, 3.185], [2.957, 9.639, 9.172], [7.57, 9.337, 2.693], [4.597, 7.906, 3.044], [0.461, 7.293, 7.697], [3.582, 1.975, 6.823], [3.549, 4.702, 2.53], [9.114, 6.555, 0.199], [8.653, 2.546, 9.368], [0.566, 0.873, 7.97], [8.183, 9.471, 7.588], [6.375, 3.294, 1.287], [1.721, 9.688, 1.98], [7.861, 6.851, 4.952], [4.179, 1.157, 3.048], [7.061, 0.997, 5.276], [0.25, 4.012, 0.641], [2.114, 6.89, 0.204], [10.055, 9.97, 4.915], [7.612, 5.452, 8.022]]}}, "run_times": ["melt and quench on the learned potential PET-MAD-S 1.6 (with VASP's single points, to correct its pressure), 3 runs (99 atoms): 5,859 to 12,877 s each on 4 vCPUs (AMD EPYC).", "r²SCAN+rVV10 relaxation in VASP, 6 runs (99 to 102 atoms): 316 to 995 s each on 16 vCPUs (AMD EPYC, Intel Xeon).", "r²SCAN response to a field in VASP, 4 runs (99 to 102 atoms): 1,379 to 2,149 s each on 16 vCPUs (AMD EPYC, Intel Xeon).", "r²SCAN+rVV10 force constants in VASP, 4 runs (99 to 102 atoms): 480 to 807 s each on 16 vCPUs (AMD EPYC, Intel Xeon).", "r²SCAN+rVV10 elastic constants in VASP, 6 runs (99 to 102 atoms): 892 to 1,606 s each on 16 vCPUs (AMD EPYC, Intel Xeon).", "HSE06 levels in VASP, 4 runs (99 to 102 atoms): 186 to 292 s each on 16 vCPUs (AMD EPYC, Intel Xeon).", "r²SCAN optical spectrum in VASP, 4 runs (99 to 102 atoms): 581 to 999 s each on 16 vCPUs (AMD EPYC, Intel Xeon).", "melt and quench on the learned potential PET-MAD-S 1.6, 3 runs (99 to 102 atoms): 3,690 to 4,208 s each on 4 vCPUs (Intel Xeon)."]}